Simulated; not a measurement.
{"formula": "Sc3Ir2Ga3", "space_group": "P-62m", "property": "Mössbauer parameters", "of": {"nucleus": "193Ir"}, "method": {"name": "r²SCAN", "program": "dft", "known_error": "These runs use's own PAW data, which differ from the ground state's."}, "notes": ["Spin–orbit coupling is left out, which can move the gradients at and beside Ir. In our tests it moved some heavy elements' by next to nothing, and Bi's in Bi₂Se₃ by over half."], "structure": {"cell": {"a": 7.003, "c": 3.358}, "sites": [["Sc", "3f", 0.4098, 0, 0], ["Ir", "2d", "1/3", "2/3", 0.5], ["Ga", "3g", 0.7649, 0, 0.5]], "relaxed_in": "r²SCAN", "starting_structure": "a calculated one from the Alexandria database"}, "values": {"sites": {"Ir": {"isomer_shift_mm_per_s": 1.72, "quadrupole_splitting_mm_per_s": 3.86, "Vzz_1e21_V_per_m2": 25.0, "asymmetry": 0, "Vzz_axis": "along c"}}}, "ground_state": {"method": "r²SCAN", "program": "dft", "energy_above_hull_meV_per_atom": 156, "magnetic_order": "none"}, "notes_on_the_results": {"notes": ["The parameters are for atoms at rest. Velocities are for the γ ray of 73 keV. The splitting has the sign of eQVzz, for the ground level's tabulated quadrupole moment Q of +751 mb (Stone, IAEA, INDC(NDS)-0833, 2021).", "At Ir, a coarser mesh of k-points changes the quadrupole splitting by 0.21 mm/s.", "By Löwdin's projections in the DFT code, Ir's d orbitals hold 8.17 electrons, and dxy + dx²−y² − (dxz + dyz)/2 − dz² is +0.03, with z along the axis of Vzz. These counts move charge from anions to cations, so they compare only between sites with like neighbours, and to about 0.03 electron. A positive imbalance makes Vzz more positive, but uneven p orbitals, which aren't counted, often outweigh it.", "The isomer shift is against Ir metal, from the density at the nucleus by a straight line that is fitted to the measured shifts of 7 sites. So few sites make the known error itself unsure, and five of them are complex ions, which we calculated in salts of our own choice."]}, "run_times": {"this_property": ["r²SCAN single point with electric field gradients (8 atoms, 3,456 k-points): 2.0 min on 4 vCPUs (Intel Xeon).", "r²SCAN single point with electric field gradients on a coarser k-mesh as a check (8 atoms, 1,539 k-points): 21 s on 4 vCPUs (Intel Xeon).", "r²SCAN single point (8 atoms, 735 k-points): 38 s on 4 vCPUs (Intel Xeon).", "Together these used 12 vCPU-minutes."]}}